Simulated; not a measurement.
{"formula": "AgGaS2", "space_group": "I-42d", "property": "the elastic constants, and the bulk, shear and Young's moduli", "method": {"name": "small strains, starting from the crystal as relaxed in PBE+D3", "program": "our DFT code", "run_in": "PBE+D3", "as_run": ["Our DFT code strained the relaxed crystal, in PBE+D3."], "in_general": "The cell is strained slightly along each independent direction, its atoms are relaxed, and the elastic constants are read from the stresses, in the ground state's own method and magnetic order. The moduli are Hill's means for a dense polycrystal at 0 K. They say how a perfect crystal gives at first, and nothing of when it yields or breaks. Our DFT code, VASP or ABINIT gives the forces and stresses, and our own scripts fit the constants to them. Outside our DFT code they also relax the atoms, and they correct VASP's stress for its cutoff."}, "notes": ["Our DFT code strained the relaxed crystal, in PBE+D3."], "structure": {"cell": {"a": 5.712, "c": 10.428}, "sites": [["Ag", "4a", 0, 0, 0], ["Ga", "4b", 0, 0, 0.5], ["S", "8d", 0.2845, 0.25, 0.125]], "relaxed_in": "PBE+D3", "starting_structure": "a measured one from the Crystallography Open Database"}, "values": {"bulk_modulus_in_GPa": 68, "shear_modulus_in_GPa": 19, "Young's_modulus_in_GPa": 52}, "notes_on_the_results": {"notes": ["Elastic constants in GPa (atoms relaxed under strains of about 1%, x along a and y in the plane of a and b): C₁₁ = 88.1, C₁₂ = 61.0, C₁₃ = 59.3, C₃₃ = 77.7, C₄₄ = 21.7, C₆₆ = 32.4.", "A polycrystal, by Hill's mean: bulk modulus 67.9 GPa, shear modulus 18.8 GPa, Young's modulus 51.5 GPa, Poisson's ratio 0.37."]}, "run_times": {"this_calculation": ["Our DFT code, PBE+D3 relaxation in a fixed cell for the elastic constants, 5 runs (8 atoms, 5×5×5 k-mesh): from 7 s (1 step) to 34 s (7 steps) on 4 vCPUs (AMD EPYC), summing to 1.8 min."]}}